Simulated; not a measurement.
{"formula": "GeNb2Te4", "space_group": "P2_1/c", "property": "effective masses", "method": {"name": "r²SCAN+rVV10 without spin–orbit coupling or phonons, as the bare bands' conductivity masses, averaged over each edge's carriers at 300 K", "program": "The DFT code and BoltzTraP2 26.3.1", "known_error": "Our tests don't cover masses that fail their checks, or that are from a gap under 0.1 eV."}, "caution": "Some of these results are doubtful; see the notes after them.", "values": {"electron_mass_mₑ": null, "hole_mass_mₑ": null}, "structure": {"cell": {"a": 6.483, "b": 7.947, "c": 15.053, "beta": 107.4}, "sites": [["Ge", "4e", 0.25, 0.1253, 0.2495], ["Nb", "4e", 0.144, 0.715, 0.7499], ["Nb", "4e", 0.3558, 0.0344, 0.7503], ["Te", "4e", 0.0564, 0.011, 0.3813], ["Te", "4e", 0.1266, 0.5112, 0.3819], ["Te", "4e", 0.3733, 0.7387, 0.1185], ["Te", "4e", 0.4447, 0.241, 0.1182]], "relaxed_in": "r²SCAN+rVV10", "starting_structure": "a calculated one from the Materials Project"}, "ground_state": {"method": "r²SCAN+rVV10", "program": "dft", "energy_above_hull_meV_per_atom": 0, "magnetic_order": "none"}, "notes_on_the_results": {"notes": ["Carrier masses, by BoltzTraP2 on the DFT code's bands in r²SCAN+rVV10 without spin–orbit coupling, whose gap is 0.10 eV. They are averaged over the carriers in all of a band edge's valleys at 300 K, with one relaxation time. Below, k is in the reciprocal axes of the conventional cell. The figures in these notes are only a guide, and aren't given as values.", "Electrons, whose edge lies at a point near k = (0, 0.25, 0): 0.29 mₑ at 3° from a, 0.46 along b and 1.57 at 3° from the normal to the ab plane, with a harmonic mean of 0.48. Within the layers the mass runs from 0.29 mₑ along a to 0.46 along b, with a harmonic mean of 0.35. Their density-of-states mass, with all bands and valleys, is 0.84 mₑ. At the edge's own wavevector, the next band lies 0.24 eV higher. Among the states within 0.1 eV of the edge, that vertical distance falls to about 0.04 eV.", "Holes, whose edge lies at Γ: 0.32 mₑ along b, 1.21 at 14° from a and 1.63 at 14° from the normal to the ab plane, with a harmonic mean of 0.66. Within the layers the mass runs from 0.32 mₑ along b to 1.23 along a, with a harmonic mean of 0.51. Their density-of-states mass, with all bands and valleys, is 1.27 mₑ. At the edge's own wavevector, the next band lies 0.59 eV lower. Among the states within 0.1 eV of the edge, that vertical distance falls to about 0.06 eV.", "With a gap under 0.1 eV the masses are unsure, since a slight error in the levels could close it, or change a light mass greatly.", "The remaining notes are on the crystal's structure and ground state.", "The ground state's band edges weren't searched for again with spin–orbit coupling, so its gap with that may be too wide.", "In r²SCAN+rVV10, a gap as narrow as this crystal's is often half the real one, or less."]}, "run_times": {"this_property": ["r²SCAN+rVV10 single point with band energies, 7 runs (28 atoms, 36 k-points): from 13 s (bands at 1 k-point) to 1.7 min (bands at 320 k-points) on 16 vCPUs (AMD EPYC), summing to 8.5 min.", "BoltzTraP2, band interpolation and Boltzmann transport (28 atoms, 6 bands, 668 irreducible k-points): 10 s on 4 vCPUs (Intel Xeon).", "Together these used 2.3 vCPU-hours."]}}